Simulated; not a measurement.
{"formula": "MoP2O8", "space_group": "P2_12_12", "property": "Seebeck coefficient against doping and temperature", "of": {"carriers": "holes"}, "method": {"name": "Boltzmann equation at a constant relaxation time, on r²SCAN's bands with spin–orbit coupling and without rVV10", "program": "The DFT code and BoltzTraP2 26.3.1", "known_error": "In our only tests with gaps over 1 eV in r²SCAN, on three oxides and TiCoSb, whose gaps reach 2.2 eV, it fell short of all 14 measured coefficients, typically by a third."}, "notes": ["BoltzTraP2 interpolated the bands from 45 k-points that symmetry leaves distinct, and misses further points near the edges by about 1 meV.", "Each mass is that of one parabolic band with as many holes and the same conductivity or Seebeck coefficient.", "The values without an axis are for grains of all orientations side by side.", "While one sign of carrier conducts, the coefficient depends on how the relaxation time changes with energy, and not on its length. The second set of values has scattering in proportion to the density of states, which in doped crystals missed measurements by more, nearly always falling short, and sometimes had the wrong sign.", "Doping only moves the Fermi level in the static crystal's bands, which is crude at 10²¹ per cm³. Phonon drag and polarons are left out, and whether the crystal can be so doped or so heated isn't calculated.", "The remaining notes are on the crystal's structure and ground state.", "In a wide-gap oxide of Ti, V, Nb, Ta, Mo or W, the gap in r²SCAN+rVV10 is typically 0 to 15% below the measured edge of absorption, by our tests."], "caution": "Some of these results are doubtful; see the notes after them.", "values": {"net_doping_per_cm3": [1e+18, 1e+19, 1e+20, 1e+21], "seebeck_coefficient_microvolt_per_K": {"300 K": [789, 590, 392, 193], "600 K": [815, 617, 418, 215], "900 K": [835, 638, 439, 238]}, "seebeck_coefficient_with_scattering_by_density_of_states_microvolt_per_K": {"300 K": [740, 541, 343, 147], "600 K": [796, 598, 400, 199], "900 K": [840, 643, 445, 247]}, "seebeck_coefficient_by_axis_microvolt_per_K": {"a": {"300 K": [784, 586, 387, 188], "600 K": [812, 614, 415, 212], "900 K": [829, 632, 433, 232]}, "b": {"300 K": [775, 577, 378, 177], "600 K": [804, 607, 408, 205], "900 K": [832, 635, 437, 236]}, "c": {"300 K": [836, 637, 439, 240], "600 K": [838, 640, 441, 238], "900 K": [847, 649, 450, 248]}}, "conductivity_over_relaxation_time_1e18_per_ohm_m_s": {"300 K": [0.00046, 0.0046, 0.045, 0.39], "600 K": [0.00021, 0.0021, 0.02, 0.19], "900 K": [0.00014, 0.0014, 0.014, 0.13]}, "conductivity_over_relaxation_time_by_axis_1e18_per_ohm_m_s": {"a": {"300 K": [0.0004, 0.004, 0.039, 0.34], "600 K": [0.00017, 0.0017, 0.017, 0.16], "900 K": [0.00011, 0.0011, 0.011, 0.1]}, "b": {"300 K": [0.00072, 0.0072, 0.071, 0.6], "600 K": [0.00029, 0.0029, 0.029, 0.26], "900 K": [0.00019, 0.0019, 0.019, 0.17]}, "c": {"300 K": [0.00025, 0.0025, 0.025, 0.24], "600 K": [0.00015, 0.0015, 0.015, 0.14], "900 K": [0.00011, 0.0011, 0.011, 0.1]}}, "fermi_level_below_the_valence_band_top_eV": {"300 K": [-0.2, -0.14, -0.08, -0.02], "600 K": [-0.45, -0.33, -0.21, -0.08], "900 K": [-0.69, -0.51, -0.34, -0.15]}, "conductivity_mass_in_electron_masses": {"300 K": [62, 62, 63, 71], "600 K": [140, 140, 140, 150], "900 K": [210, 210, 210, 220]}, "seebeck_mass_in_electron_masses": {"300 K": [9.8, 9.8, 9.8, 9.0], "600 K": [6.0, 6.0, 6.0, 5.5], "900 K": [4.7, 4.7, 4.7, 4.4]}, "highest_power_factor_over_relaxation_time_1e10_W_per_m_K2_s": {"300 K": 1.5, "600 K": 0.87, "900 K": 0.71}, "doping_at_that_power_factor_per_cm3": {"300 K": 1e+21, "600 K": 1e+21, "900 K": 1e+21}, "seebeck_coefficient_at_that_power_factor_microvolt_per_K": {"300 K": 196, "600 K": 215, "900 K": 238}, "gap_of_these_bands_eV": 3.96}, "structure": {"cell": {"a": 4.89, "b": 7.315, "c": 7.616}, "sites": [["Mo", "2a", 0, 0, 0.2112], ["P", "4c", 0.2434, 0.8875, 0.6406], ["O", "2a", 0, 0, 0.7256], ["O", "2b", 0, 0.5, 0.2941], ["O", "4c", 0.2144, 0.8886, 0.0766], ["O", "4c", 0.2214, 0.8792, 0.4466], ["O", "4c", 0.2515, 0.2079, 0.2644]], "relaxed_in": "r²SCAN+rVV10", "starting_structure": "a calculated one from the Alexandria database"}, "ground_state": {"method": "r²SCAN+rVV10", "program": "dft", "energy_above_hull_meV_per_atom": 0, "magnetic_order": "none"}, "notes_on_the_results": {"notes": ["The holes are so heavy that they may hop rather than move in bands, which the calculation assumes.", "The bands have a gap of 3.96 eV, against a gap of 3.98 eV without spin–orbit coupling.", "Within 0.3 eV of their top, the valence bands have maxima at Γ (one valley), at the zone-boundary point k = (0, 0.5, 0.5) (one valley, in one spin–orbit branch, 0.04 eV lower) and at the zone-boundary point k = (0, 0, 0.5) (one valley, in one spin–orbit branch, 0.04 eV lower). Here k is in the reciprocal axes of the conventional cell. Valleys with a barrier of under 15 meV between them count as one. Where the coupling parts the spins, a valley that is named for a point may lie beside it.", "The highest power factor is sought among the dopings of 10¹⁷ to 10²¹ per cm³ that give the coefficient the carriers' own sign, and leave the Fermi level within 0.5 eV of the gap. At 600 and 900 K it is still rising at one of those limits."]}, "run_times": {"this_property": ["r²SCAN single point, 2 runs (22 atoms): 15 s (54 k-points) and 35 s (144 k-points) on 4 vCPUs (AMD EPYC).", "r²SCAN single point with band energies (22 atoms, 54 k-points, bands at 69 k-points): 20 s on 16 vCPUs (AMD EPYC).", "r²SCAN single point with band energies, 2 runs (22 atoms, 54 k-points): 24 s (bands at 8 k-points) and 26 s (bands at 12 k-points) on 4 vCPUs (AMD EPYC).", "r²SCAN+SOC single point with band energies, 2 runs (22 atoms, 54 k-points): 60 s (bands at 36 k-points) and 67 s (bands at 49 k-points) on 16 vCPUs (Intel Xeon).", "BoltzTraP2, band interpolation and Boltzmann transport (22 atoms, 34 bands, 45 irreducible k-points): 8 s on 4 vCPUs (AMD EPYC).", "BoltzTraP2, band interpolation and search for valleys (22 atoms, 34 bands, 45 irreducible k-points): 3 s on 4 vCPUs (AMD EPYC).", "Together these used 47 vCPU-minutes."]}}